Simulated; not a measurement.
{"material": "amorphous La₂O₃", "defect": "Mo in place of La", "method": "These results are calculated by density functional theory, in the hybrid HSE06 unless a key names another functional. The film is modelled by 6 periodic cells, with no surface, which were chosen from 9 for a low energy and a wide gap. First the learned potential PET-MAD-S 1.6 quenched them from the melt at about 400 K/ps, with springs to keep hot anions from pairing. r²SCAN then aged each by keeping whichever of over 100 local disturbances lowered it, and r²SCAN+rVV10 relaxed it to zero stress. Plain r²SCAN then relaxed its atoms once more. Each site is a random La atom of a cell. The film only relaxes about the defect, and isn't melted or annealed with it, so an impurity that was there during growth may be bonded otherwise. Our plane-wave PAW DFT code relaxed each charge at fixed volume and spin, first in r²SCAN (500 eV) from distorted starts and from the neighbouring charges' structures, and then in HSE06 (450 eV) from the best of those, at Γ. Spin–orbit coupling and zero-point motion are left out. Charged cells have Kumagai and Oba's correction, and vertical levels that of Gake et al., both in our own code, with the film's dielectric constants from perturbation theory in r²SCAN, at Γ in one to three of its cells.", "known_error": "In our tests, mostly on vacancies, H and main-group guests in oxides and nitrides, a site's thermodynamic level in HSE06 moved by 0.05 eV in VASP at the same structures (root mean square), by 0.2 in a cell four times as large, and by 0.2 with 60% more starts, which moved a mean of six sites by 0.1. Most hardly moved, and a few by 1 eV or more. Those starts moved HSE06's vertical levels by 0.4 eV, and formation energies in both HSE06 and r²SCAN by 0.2, apart from two sites in Si₃N₄. Where we compared them, HSE06's gaps of such cells lay from about 1.5 eV under measured ones (SiO₂ and AlN) to about 1 over (Nb₂O₅), so whether a level near an edge is in a real film's gap isn't settled.", "check_against_measurements": "In HSE06, eleven vertical levels in amorphous oxides were 0.9 eV from measured absorption, photoemission and detrapping energies (root mean square), which misses our bar of 0.6, though an absorption also has the attraction that these leave out. The error in a change was 1.2 eV, against 2.1 for predicting none. HSE06's thermodynamic levels in two silicate glasses failed against redox potentials in melts: under 80% of pairs were in order, and changes were worse than predicting none. A melt compensates each charge and these cells don't, and the errors follow the defect's charge, by about 1 eV for each unit.", "definitions": "A level is the Fermi level at which two relaxed charges are equal in energy, whatever barrier lies between them. A vertical level keeps the atoms of its first charge, and has no attraction between electron and hole. Each method's edges are its own highest filled and lowest empty levels of the same cell with nothing added. They can be tail states, and they and the film's own traps can lie on the miscoordinated atoms that a fast quench leaves. U is the level at which a charge gains an electron less that at which it loses one. It is given only at sites where every carrier is on or beside the defect, and the spin on the Mo changes in both steps with no bond between anions made or broken, so its mean needn't be the difference of the mean levels. A carrier counts as spread if under about half of it lies in a sphere of 15 atoms' volume. So small a cell can't hold a shallow, hydrogen-like state. A state with no unpaired electron is spin-restricted. Each method has its own state of each charge, which is the lowest that it found, except that one with a spread carrier has to be 0.7 eV lower to count, and one with a carrier trapped elsewhere 0.5 eV. Charges that weren't tried can be lower, as the film itself can trap further carriers. A bond is any contact within 0.45 Å of the covalent radii's sum that no third atom bridges at over 80°. Formation energies have the Fermi level at the method's own valence edge, and exchange atoms with bcc Mo and double hcp La. They leave out what the glass itself gained, where undoing the defect shows a gain. If the Mo held all the change, its formal valence would be the charge plus 3. An atom's spin or share is that in its Voronoi cell.", "charges_tried": ["+3", "+2", "+1", "0", "−1"], "site": "3 of 6", "caution": "Some of these results are doubtful; see the notes after them.", "place_angstrom": [6.61, 9.13, 8.41], "bonds_of_the_La_that_was_there_in_r2scan": "O at 2.28, O at 2.33, O at 2.37, O at 2.40, O at 2.64 Å", "the_host_cells_atoms_by_number_of_bonds_in_r2scan": {"La": {"5": 4, "6": 26, "7": 11, "8": 1}, "O": {"3": 3, "4": 49, "5": 10, "6": 1}}, "structure_before_relaxing_made_from_the_r2scan_host": {"lattice_angstrom": [[12.016, 0.162, -0.108], [0.164, 12.496, -0.089], [-0.107, -0.09, 12.37]], "positions_angstrom": {"La1": [8.09, 1.04, 2.44], "La2": [10.42, 8.41, 5.29], "La3": [-0.1, 2.39, 2.33], "La4": [3.98, 11.62, 10.92], "La5": [6.99, 3.82, 8.95], "La6": [6.84, 1.63, 11.67], "La7": [10.46, 0.33, 5.22], "La8": [6.87, 6.96, 11.58], "La9": [8.24, 8.17, 2.29], "La10": [6.95, 2.65, 5.37], "La11": [9.88, 7.03, 9.17], "La12": [1.73, 8.96, 7.64], "La13": [0.61, 5.46, 6.5], "La14": [4.09, 5.59, 7.23], "La15": [5.44, 10.59, 2.0], "La16": [4.31, 4.54, 11.42], "La17": [10.5, 10.83, 1.85], "La18": [5.06, 8.24, 4.88], "La19": [2.74, 5.06, 3.24], "La20": [1.53, 2.1, 5.25], "La21": [10.28, 0.56, 11.14], "La22": [1.36, 2.12, 11.33], "La23": [0.82, 9.83, 11.17], "La24": [10.09, 4.97, 3.71], "La25": [1.81, 8.53, 3.94], "La26": [10.39, 3.1, 8.25], "La27": [7.29, 0.26, 8.06], "La28": [10.23, 10.38, 8.37], "La29": [7.69, 10.49, 11.68], "La30": [0.91, -0.04, 8.38], "La31": [4.17, 1.62, 1.96], "La32": [3.94, 2.12, 8.11], "La33": [3.46, 7.8, 0.71], "La34": [1.84, 11.6, 1.88], "La35": [6.62, 4.45, 1.97], "La36": [7.77, 6.21, 6.21], "La37": [7.89, 10.69, 4.97], "La38": [4.38, 11.75, 5.57], "La39": [9.56, 4.2, 12.11], "La40": [11.58, 7.22, 1.03], "La41": [1.01, 6.06, 10.17], "O42": [9.82, 9.05, 0.65], "O43": [1.26, 7.61, 11.94], "O44": [11.86, 8.51, 9.18], "O45": [8.92, 2.59, 10.29], "O46": [5.72, 7.41, 7.06], "O47": [6.34, 10.86, 6.94], "O48": [0.58, 9.56, 2.28], "O49": [10.22, 6.06, 5.81], "O50": [6.15, 2.35, 3.12], "O51": [3.91, 8.79, 2.81], "O52": [0.32, 0.38, 3.64], "O53": [2.62, 3.73, 6.58], "O54": [11.26, 2.4, 12.38], "O55": [11.62, 11.53, 9.78], "O56": [3.37, 6.47, 4.98], "O57": [8.02, 0.51, 4.67], "O58": [4.53, 4.22, 9.1], "O59": [2.13, 6.62, 8.14], "O60": [2.72, 0.95, 9.76], "O61": [5.93, 1.59, 9.54], "O62": [8.09, 8.43, 10.17], "O63": [5.25, 2.86, 0.33], "O64": [6.81, 4.64, 11.18], "O65": [5.87, 10.48, 10.16], "O66": [5.72, 10.38, 4.26], "O67": [11.59, 5.16, 8.44], "O68": [8.32, 2.35, 7.31], "O69": [7.88, 10.73, 2.4], "O70": [11.08, 4.86, 1.6], "O71": [0.34, 4.13, 4.52], "O72": [11.8, 1.82, 9.55], "O73": [8.12, 6.11, 1.14], "O74": [1.67, 6.81, 2.33], "O75": [3.26, 9.58, 5.79], "O76": [7.74, 4.77, 4.2], "O77": [6.17, 4.46, 6.73], "O78": [0.59, 7.74, 5.82], "O79": [8.89, 12.37, 12.69], "O80": [10.71, 6.13, 11.22], "O81": [5.46, 1.21, 6.56], "O82": [3.86, 12.18, 3.16], "O83": [8.54, 5.4, 8.36], "O84": [1.99, 4.29, 11.29], "O85": [2.57, 0.61, 6.73], "O86": [9.27, 11.73, 6.82], "O87": [14.35, 10.63, 9.37], "O88": [2.57, 0.74, 0.43], "O89": [5.75, -0.14, 0.42], "O90": [3.02, 10.16, 12.54], "O91": [4.43, 5.47, 1.65], "O92": [7.6, 8.12, 4.58], "O93": [12.02, 11.83, 0.25], "O94": [8.65, 11.66, 9.81], "O95": [4.6, 6.82, 11.29], "O96": [10.21, 10.54, 4.2], "O97": [9.96, 2.22, 3.42], "O98": [6.44, 8.77, 0.72], "O99": [10.35, 7.37, 3.17], "O100": [0.09, 10.6, 7.09], "O101": [2.34, 2.74, 2.95], "O102": [8.15, 2.97, 0.99], "O103": [11.69, 1.76, 6.62], "O104": [8.92, 8.48, 7.31], "Mo105": [6.61, 9.13, 8.41]}}, "gap_in_hse06_ev": 4.67, "gap_in_r2scan_ev": 3.67, "levels": [{"charges": "+3/+2", "above_valence_edge_in_hse06_ev": 2.49, "below_conduction_edge_in_hse06_ev": 2.17, "above_valence_edge_in_r2scan_ev": 1.89}, {"charges": "+2/+1", "above_valence_edge_in_hse06_ev": 3.03, "below_conduction_edge_in_hse06_ev": 1.63, "above_valence_edge_in_r2scan_ev": 2.34}, {"charges": "+1/0", "above_valence_edge_in_hse06_ev": 3.27, "below_conduction_edge_in_hse06_ev": 1.39, "above_valence_edge_in_r2scan_ev": 2.59}, {"charges": "0/−1", "above_valence_edge_in_hse06_ev": 3.8, "below_conduction_edge_in_hse06_ev": 0.86, "above_valence_edge_in_r2scan_ev": 3.06}], "vertical_levels": [{"from_charge": "+3", "to_charge": "+2", "above_valence_edge_in_hse06_ev": 3.69, "below_conduction_edge_in_hse06_ev": 0.98}, {"from_charge": "+2", "to_charge": "+3", "above_valence_edge_in_hse06_ev": 1.36, "below_conduction_edge_in_hse06_ev": 3.31}, {"from_charge": "+2", "to_charge": "+1", "above_valence_edge_in_hse06_ev": 4.46, "below_conduction_edge_in_hse06_ev": 0.2}, {"from_charge": "+1", "to_charge": "+2", "above_valence_edge_in_hse06_ev": 1.8, "below_conduction_edge_in_hse06_ev": 2.87}, {"from_charge": "0", "to_charge": "+1", "above_valence_edge_in_hse06_ev": 2.02, "below_conduction_edge_in_hse06_ev": 2.65}, {"from_charge": "−1", "to_charge": "0", "above_valence_edge_in_hse06_ev": 2.25, "below_conduction_edge_in_hse06_ev": 2.42}], "u_by_charge_in_hse06_ev": {"+2": 0.54, "+1": 0.24, "0": 0.53}, "states_in_hse06": [{"charge": "+3", "unpaired_electrons": 0, "lowest_of_the_charges_tried_at_fermi_levels": "below 2.49 eV", "correction_included_in_hse06_ev": 0.41, "bonds_of_the_added_Mo": "O at 1.78, O at 1.79, O at 1.81, O at 1.96, O at 1.96 Å", "unpaired_electrons_tried_in_either_method": [0], "starts": {"HSE06": 1, "r²SCAN": 10}, "largest_force_ev_per_angstrom": 0.019, "relaxed_positions_of_atoms_that_moved_over_0.15_angstrom": {"La1": [8.47, 1.27, 2.46], "La3": [0.11, 2.42, 2.25], "La4": [4.14, 11.29, 10.56], "La6": [6.79, 1.43, 11.68], "La7": [10.67, 0.05, 5.32], "La13": [0.53, 5.66, 6.63], "La16": [4.32, 4.35, 11.54], "La18": [5.1, 8.43, 4.95], "La19": [2.74, 5.13, 3.49], "La20": [1.38, 2.4, 5.54], "La29": [7.88, 10.39, 11.73], "La31": [4.08, 1.99, 2.14], "La32": [4.03, 1.99, 8.18], "La33": [3.31, 7.99, 0.72], "La34": [1.84, 11.7, 1.73], "La35": [6.73, 4.45, 2.15], "La37": [7.88, 10.87, 4.82], "La38": [4.1, 11.93, 5.28], "O44": [11.73, 8.49, 8.98], "O46": [5.94, 7.57, 7.58], "O47": [6.73, 10.27, 7.2], "O49": [10.16, 6.17, 5.89], "O50": [6.33, 2.24, 3.12], "O51": [4.06, 8.81, 2.83], "O52": [-0.08, 0.11, 3.25], "O53": [2.57, 3.87, 6.78], "O56": [3.64, 6.55, 5.13], "O57": [8.34, 0.62, 4.66], "O60": [2.82, 0.77, 9.82], "O61": [5.99, 1.43, 9.48], "O62": [7.93, 8.37, 9.9], "O63": [4.98, 2.37, 0.05], "O65": [5.83, 9.68, 9.57], "O66": [5.68, 10.58, 4.34], "O71": [0.42, 4.43, 4.67], "O73": [7.95, 6.21, 1.15], "O75": [3.19, 9.72, 5.71], "O76": [7.83, 4.68, 4.29], "O81": [5.5, 0.91, 6.53], "O82": [3.86, 12.26, 2.94], "O86": [9.25, 11.58, 6.73], "O88": [2.02, 1.36, 1.0], "O89": [5.9, -0.66, -0.17], "O90": [3.0, 10.28, 12.33], "O91": [4.39, 4.53, 2.0], "O93": [12.06, 11.73, 0.05], "O95": [4.51, 6.65, 11.76], "O97": [10.14, 2.61, 3.3], "O98": [6.53, 8.88, 0.62], "O100": [0.04, 10.75, 6.96], "O101": [2.35, 2.79, 3.46], "O104": [8.61, 8.44, 7.5], "Mo105": [6.89, 8.9, 8.32]}}, {"charge": "+2", "unpaired_electrons": 1, "carriers": "on or beside the defect", "lowest_of_the_charges_tried_at_fermi_levels": "above 2.49 eV and below 3.03 eV", "correction_included_in_hse06_ev": 0.12, "bonds_of_the_added_Mo": "O at 1.79, O at 1.88, O at 1.94, O at 2.00, O at 2.02 Å", "atoms_with_most_spin": [{"atom": "Mo105", "spin": 0.76}], "other_minima": [{"uncorrected_energy_over_this_in_hse06_ev": 0.34, "unpaired_electrons": 1}], "unpaired_electrons_tried_in_either_method": [1], "starts": {"HSE06": 3, "r²SCAN": 10}, "largest_force_ev_per_angstrom": 0.009, "relaxed_positions_of_atoms_that_moved_over_0.15_angstrom": {"La1": [8.43, 1.26, 2.44], "La3": [0.16, 2.52, 2.25], "La4": [4.19, 11.3, 10.54], "La6": [6.79, 1.45, 11.67], "La7": [10.68, 0.06, 5.34], "La10": [7.0, 2.53, 5.43], "La13": [0.54, 5.59, 6.62], "La16": [4.3, 4.38, 11.52], "La18": [5.14, 8.49, 5.04], "La19": [2.81, 5.17, 3.52], "La20": [1.38, 2.3, 5.44], "La27": [7.28, 0.07, 8.07], "La29": [7.78, 10.38, 11.59], "La31": [4.1, 1.99, 2.12], "La33": [3.35, 8.0, 0.73], "La34": [1.81, 11.76, 1.85], "La35": [6.73, 4.45, 2.15], "La37": [7.9, 10.84, 4.87], "La38": [4.12, 11.94, 5.28], "O44": [11.75, 8.48, 9.0], "O46": [5.91, 7.59, 7.59], "O47": [6.65, 10.3, 7.05], "O50": [6.32, 2.25, 3.13], "O51": [4.08, 8.82, 2.85], "O53": [2.58, 3.88, 6.7], "O56": [3.72, 6.58, 5.15], "O57": [8.34, 0.6, 4.64], "O60": [2.81, 0.78, 9.81], "O61": [5.96, 1.41, 9.48], "O62": [7.93, 8.36, 9.94], "O63": [4.98, 2.41, 0.04], "O65": [6.04, 10.07, 9.57], "O66": [5.7, 10.62, 4.31], "O68": [8.22, 2.21, 7.43], "O71": [0.37, 4.35, 4.65], "O73": [7.96, 6.18, 1.13], "O74": [1.81, 6.87, 2.33], "O75": [3.19, 9.75, 5.72], "O76": [7.84, 4.67, 4.3], "O81": [5.48, 0.95, 6.51], "O82": [3.9, 12.28, 2.93], "O88": [2.01, 1.38, 1.01], "O89": [5.9, -0.62, -0.13], "O90": [3.02, 10.28, 12.36], "O91": [4.42, 4.61, 1.97], "O95": [4.49, 6.67, 11.69], "O97": [10.13, 2.57, 3.21], "O98": [6.49, 8.86, 0.6], "O100": [0.05, 10.73, 6.99], "O101": [2.43, 2.89, 3.43], "O104": [8.69, 8.49, 7.47], "Mo105": [6.91, 8.91, 8.29]}}, {"charge": "+1", "unpaired_electrons": 2, "carriers": "on or beside the defect", "lowest_of_the_charges_tried_at_fermi_levels": "above 3.03 eV and below 3.27 eV", "correction_included_in_hse06_ev": 0.0, "bonds_of_the_added_Mo": "O at 1.90, O at 1.92, O at 2.01, O at 2.02, O at 2.26 Å", "atoms_with_most_spin": [{"atom": "Mo105", "spin": 1.53}], "other_minima": [{"uncorrected_energy_over_this_in_hse06_ev": 0.2, "unpaired_electrons": 0}, {"uncorrected_energy_over_this_in_hse06_ev": 0.41, "unpaired_electrons": 0}], "unpaired_electrons_tried_in_either_method": [0, 2], "starts": {"HSE06": 3, "r²SCAN": 18}, "largest_force_ev_per_angstrom": 0.013, "relaxed_positions_of_atoms_that_moved_over_0.15_angstrom": {"La1": [8.41, 1.25, 2.44], "La3": [0.16, 2.5, 2.24], "La4": [4.17, 11.32, 10.55], "La6": [6.8, 1.46, 11.66], "La7": [10.67, 0.03, 5.35], "La16": [4.31, 4.39, 11.5], "La18": [5.16, 8.49, 5.11], "La19": [2.8, 5.15, 3.52], "La20": [1.38, 2.27, 5.41], "La27": [7.24, 0.07, 8.07], "La31": [4.1, 1.98, 2.1], "La33": [3.35, 8.01, 0.73], "La35": [6.73, 4.45, 2.14], "La38": [4.13, 11.93, 5.3], "O44": [11.77, 8.48, 9.04], "O46": [6.02, 7.52, 7.4], "O47": [6.6, 10.36, 7.05], "O50": [6.31, 2.25, 3.12], "O51": [4.07, 8.83, 2.84], "O53": [2.62, 3.87, 6.67], "O56": [3.69, 6.6, 5.13], "O57": [8.34, 0.58, 4.64], "O60": [2.78, 0.81, 9.79], "O61": [5.95, 1.45, 9.48], "O62": [7.99, 8.42, 9.92], "O63": [4.99, 2.43, 0.03], "O65": [5.96, 10.14, 9.64], "O66": [5.7, 10.62, 4.31], "O68": [8.23, 2.21, 7.42], "O71": [0.4, 4.33, 4.61], "O73": [7.96, 6.18, 1.09], "O74": [1.81, 6.85, 2.33], "O75": [3.18, 9.75, 5.74], "O76": [7.83, 4.66, 4.27], "O81": [5.46, 0.98, 6.5], "O82": [3.9, 12.27, 2.94], "O83": [8.61, 5.22, 8.31], "O88": [2.02, 1.36, 0.99], "O89": [5.88, -0.58, -0.09], "O90": [2.99, 10.27, 12.38], "O91": [4.42, 4.61, 1.97], "O95": [4.51, 6.69, 11.69], "O97": [10.13, 2.54, 3.2], "O98": [6.49, 8.87, 0.58], "O100": [0.01, 10.71, 7.0], "O101": [2.45, 2.87, 3.41], "O104": [8.83, 8.32, 7.31], "Mo105": [6.91, 8.96, 8.3]}}, {"charge": "0", "unpaired_electrons": 3, "carriers": "on or beside the defect", "lowest_of_the_charges_tried_at_fermi_levels": "above 3.27 eV and below 3.80 eV", "bonds_of_the_added_Mo": "O at 2.01, O at 2.08, O at 2.11, O at 2.16, O at 2.19 Å", "atoms_with_most_spin": [{"atom": "Mo105", "spin": 2.33}, {"atom": "O46", "spin": 0.13, "from_the_added_atom_angstrom": 2.1, "bonds": "Mo at 2.11, La at 2.43, La at 2.44, La at 2.59 Å"}, {"atom": "O47", "spin": 0.12, "from_the_added_atom_angstrom": 2.1, "bonds": "Mo at 2.08, La at 2.55, La at 2.58, La at 2.63, La at 2.97 Å"}], "other_minima": [{"uncorrected_energy_over_this_in_hse06_ev": 0.28, "unpaired_electrons": 3}, {"uncorrected_energy_over_this_in_hse06_ev": 0.34, "unpaired_electrons": 1}], "unpaired_electrons_tried_in_either_method": [1, 3], "starts": {"HSE06": 3, "r²SCAN": 17}, "largest_force_ev_per_angstrom": 0.033, "relaxed_positions_of_atoms_that_moved_over_0.15_angstrom": {"La1": [8.41, 1.24, 2.45], "La3": [0.14, 2.51, 2.26], "La4": [4.19, 11.38, 10.54], "La6": [6.8, 1.46, 11.66], "La7": [10.64, 0.01, 5.39], "La10": [7.04, 2.51, 5.47], "La13": [0.58, 5.57, 6.61], "La16": [4.31, 4.37, 11.51], "La18": [5.21, 8.54, 5.22], "La19": [2.8, 5.15, 3.54], "La20": [1.39, 2.26, 5.42], "La27": [7.12, -0.11, 8.11], "La29": [7.77, 10.4, 11.58], "La31": [4.1, 1.97, 2.13], "La33": [3.34, 8.0, 0.72], "La35": [6.73, 4.44, 2.19], "La37": [7.87, 10.79, 4.84], "La38": [4.2, 11.88, 5.36], "O44": [11.76, 8.49, 9.05], "O46": [5.97, 7.46, 7.26], "O47": [6.28, 10.3, 6.78], "O50": [6.32, 2.23, 3.14], "O56": [3.65, 6.62, 5.14], "O57": [8.36, 0.57, 4.64], "O61": [5.92, 1.4, 9.49], "O62": [8.0, 8.36, 10.05], "O63": [4.97, 2.4, 0.04], "O65": [6.12, 10.38, 9.55], "O66": [5.7, 10.62, 4.18], "O68": [8.24, 2.17, 7.46], "O71": [0.38, 4.32, 4.64], "O73": [7.97, 6.16, 1.12], "O74": [1.82, 6.83, 2.32], "O75": [3.14, 9.75, 5.74], "O76": [7.83, 4.67, 4.3], "O81": [5.47, 0.98, 6.53], "O82": [3.87, 12.3, 2.98], "O83": [8.6, 5.2, 8.34], "O86": [9.14, 11.53, 6.8], "O88": [2.01, 1.36, 1.01], "O89": [5.89, -0.58, -0.11], "O90": [3.03, 10.3, 12.36], "O91": [4.43, 4.6, 2.0], "O95": [4.5, 6.67, 11.68], "O97": [10.1, 2.59, 3.19], "O98": [6.49, 8.86, 0.55], "O100": [-0.03, 10.73, 7.02], "O101": [2.42, 2.87, 3.41], "O104": [8.81, 8.35, 7.38], "Mo105": [6.93, 9.03, 8.29]}}, {"charge": "−1", "unpaired_electrons": 4, "carriers": "on or beside the defect", "lowest_of_the_charges_tried_at_fermi_levels": "above 3.80 eV", "correction_included_in_hse06_ev": 0.1, "bonds_of_the_added_Mo": "O at 2.10, O at 2.11, O at 2.19, O at 2.23 Å", "atoms_with_most_spin": [{"atom": "Mo105", "spin": 3.23}, {"atom": "O65", "spin": 0.13, "from_the_added_atom_angstrom": 2.1, "bonds": "Mo at 2.11, La at 2.32, La at 2.44, La at 2.60 Å"}, {"atom": "O47", "spin": 0.13, "from_the_added_atom_angstrom": 2.1, "bonds": "Mo at 2.10, La at 2.57, La at 2.63, La at 2.70, La at 2.71 Å"}, {"atom": "O46", "spin": 0.13, "from_the_added_atom_angstrom": 2.2, "bonds": "Mo at 2.19, La at 2.39, La at 2.44, La at 2.51 Å"}], "other_minima": [{"uncorrected_energy_over_this_in_hse06_ev": 0.07, "unpaired_electrons": 4}, {"uncorrected_energy_over_this_in_hse06_ev": 0.28, "unpaired_electrons": 2}], "unpaired_electrons_tried_in_either_method": [0, 2, 4], "starts": {"HSE06": 3, "r²SCAN": 17}, "largest_force_ev_per_angstrom": 0.032, "relaxed_positions_of_atoms_that_moved_over_0.15_angstrom": {"La1": [8.37, 1.25, 2.44], "La3": [0.17, 2.51, 2.26], "La4": [4.1, 11.47, 10.66], "La7": [10.6, 0.06, 5.38], "La8": [6.75, 6.96, 11.44], "La10": [7.02, 2.55, 5.45], "La18": [5.19, 8.47, 5.17], "La19": [2.87, 5.18, 3.45], "La20": [1.46, 2.19, 5.36], "La27": [7.07, -0.08, 8.17], "La31": [4.13, 1.73, 2.13], "O46": [5.95, 7.4, 7.17], "O47": [6.03, 10.44, 6.82], "O48": [0.58, 9.65, 2.42], "O56": [3.63, 6.58, 5.12], "O57": [8.31, 0.56, 4.62], "O62": [7.88, 8.4, 9.97], "O63": [5.17, 2.71, 0.31], "O65": [6.08, 10.74, 9.7], "O66": [5.71, 10.57, 4.17], "O68": [8.28, 2.24, 7.42], "O73": [7.96, 6.12, 1.06], "O75": [3.13, 9.69, 5.76], "O81": [5.47, 1.04, 6.57], "O83": [8.62, 5.26, 8.32], "O86": [9.08, 11.57, 6.82], "O88": [2.05, 1.3, 0.97], "O89": [5.77, -0.4, 0.07], "O90": [3.0, 10.31, 12.45], "O95": [4.47, 6.74, 11.38], "O97": [10.12, 2.49, 3.18], "O98": [6.43, 8.84, 0.51], "O99": [10.25, 7.32, 3.06], "O100": [-0.04, 10.75, 7.01], "O101": [2.62, 2.88, 3.35], "O104": [9.38, 8.31, 7.24]}}], "notes_on_the_results": {"caution": ["This cell began to crystallise in the search, at one charge or more, by the strength of its Bragg reflections. So its levels and bonds needn't be an amorphous film's, and its searched states are given no formation energy."]}}